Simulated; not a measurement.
{"formula": "Na2YbGeO4", "space_group": "I-42m", "property": "phonon spectrum", "method": {"name": "harmonic phonons by finite displacements in r²SCAN", "program": "The DFT code for the forces and phonopy 4.13 for the interpolation, with our own scripts for the force constants and sums", "known_error": "In our tests on crystals that r²SCAN makes metals without moments, the entropy at 298 K was typically 2% from the measured one and at worst 13% too low (13 crystals), the highest optical frequency at Γ, without any longitudinal shift, typically 4% and at worst 14% (14), and the zone's boundary wasn't tested."}, "notes": ["The force constants are from frozen waves at 4 distinct wavevectors, on a superlattice that is at least 9 Å across.", "The electrons are smeared by 0.15 eV, which weakens any anomaly that comes from the Fermi surface.", "On a superlattice under 10 Å across the displacements may be off by 5% or more, since it has few of the long waves on which they rest.", "The sums over the modes are given whether or not the crystal survives to each temperature, and leave out anharmonicity, thermal expansion and the electrons' part.", "The k-points can move a metal's low modes far: in our tests a denser mesh raised one by half in one metal, and made a large imaginary one real in another.", "An instability that the Fermi surface causes between the calculated wavevectors could be missed, as could a weak one to a uniform strain.", "The Debye temperature is that of a Debye spectrum with the same mean frequency, and can lie far from the usual one, which rests on the sound waves.", "The dispersion's lines are in the reciprocal axes of the conventional cell, and run from Γ up to the wave that doubles the primitive cell. A point with * is interpolated, which is least sure for the lowest branches, and can make a real mode imaginary. On a superlattice under 10 Å across, a low mode with * can be off by half or more, as one was in our test of HfVGe.", "Wavevectors q are in the reciprocal axes of the conventional cell.", "The values leave out spin–orbit coupling.", "The remaining notes are on the crystal's structure and ground state.", "r²SCAN binds trivalent Yb too weakly, by about 0.6 eV for each Yb atom beyond its usual error, and divalent YbCl₂ by 0.4, in our tests against measurement.", "r²SCAN puts ytterbium's filled 4f states too high, so the real gap may be much wider than r²SCAN's."], "caution": "Some of these results are doubtful; see the notes after them.", "structure": {"cell": {"a": 4.815, "c": 10.295}, "sites": [["Na", "4d", 0, 0.5, 0.25], ["Yb", "2a", 0, 0, 0], ["Ge", "2b", 0, 0, 0.5], ["O", "8i", 0.2108, 0.2108, 0.3979]], "relaxed_in": "r²SCAN", "starting_structure": "a calculated one from the Alexandria database"}, "values": {"has_imaginary_modes": false, "highest_frequency_cm-1": 690, "optical_frequencies_at_gamma_cm-1": [115, 115, 138, 204, 204, 216, 228, 228, 267, 272, 306, 306, 347, 347, 366, 430, 446, 652, 652, 657, 685], "frequencies_at_zone_boundary_cm-1": {"q = (1/2, 1/2, 0)": [45, 51, 79, 94, 122, 135, 137, 181, 220, 235, 254, 263, 264, 308, 320, 326, 378, 385, 412, 458, 662, 663, 676, 685], "q = (0, 0, 1)": [49, 49, 83, 116, 116, 162, 173, 177, 177, 242, 242, 243, 297, 307, 307, 348, 348, 364, 435, 466, 652, 652, 682, 683], "q = (1/2, 0, 1/2)": [55, 80, 106, 117, 121, 147, 176, 192, 193, 225, 231, 248, 279, 313, 329, 342, 369, 402, 410, 443, 656, 661, 683, 685]}, "dispersion_cm-1": {"(ζ, 0, 0)": {"ζ = 0": [0, 0, 0, 115, 115, 138, 204, 204, 216, 228, 228, 267, 272, 306, 306, 347, 347, 366, 430, 446, 652, 652, 657, 685], "ζ = 1/4*": [38, 49, 79, 113, 124, 131, 187, 192, 210, 224, 243, 262, 274, 309, 312, 351, 357, 380, 423, 443, 654, 658, 662, 688], "ζ = 1/2*": [51, 84, 103, 114, 133, 150, 168, 188, 190, 226, 237, 246, 279, 313, 329, 342, 369, 401, 411, 443, 654, 667, 681, 684], "ζ = 3/4*": [62, 75, 80, 124, 138, 149, 162, 180, 202, 221, 238, 242, 288, 311, 313, 350, 358, 379, 428, 458, 653, 664, 678, 686], "ζ = 1": [49, 49, 83, 116, 116, 162, 173, 177, 177, 242, 242, 243, 297, 307, 307, 348, 348, 364, 435, 466, 652, 652, 682, 683]}, "(ζ, ζ, 0)": {"ζ = 0": [0, 0, 0, 115, 115, 138, 204, 204, 216, 228, 228, 267, 272, 306, 306, 347, 347, 366, 430, 446, 652, 652, 657, 685], "ζ = 1/8*": [31, 33, 58, 112, 122, 133, 185, 205, 207, 230, 239, 268, 271, 306, 310, 344, 361, 370, 426, 445, 654, 655, 658, 687], "ζ = 1/4*": [52, 61, 93, 107, 120, 137, 153, 177, 217, 234, 254, 259, 270, 307, 322, 336, 376, 384, 411, 448, 657, 658, 669, 688], "ζ = 3/8*": [50, 69, 85, 107, 121, 123, 152, 165, 224, 236, 254, 262, 265, 307, 326, 329, 378, 383, 410, 455, 659, 661, 678, 684], "ζ = 1/2": [45, 51, 79, 94, 122, 135, 137, 181, 220, 235, 254, 263, 264, 308, 320, 326, 378, 385, 412, 458, 662, 663, 676, 685]}, "(0, 0, ζ)": {"ζ = 0": [0, 0, 0, 115, 115, 138, 204, 204, 216, 228, 228, 267, 272, 306, 306, 347, 347, 366, 430, 446, 652, 652, 657, 685], "ζ = 1/4*": [20, 20, 35, 115, 115, 139, 199, 199, 208, 231, 231, 269, 274, 306, 306, 347, 347, 366, 429, 451, 652, 652, 659, 686], "ζ = 1/2*": [36, 36, 63, 114, 114, 146, 190, 190, 192, 237, 237, 260, 285, 306, 306, 348, 348, 365, 430, 459, 652, 652, 666, 687], "ζ = 3/4*": [46, 46, 78, 115, 115, 156, 178, 181, 181, 241, 241, 249, 294, 307, 307, 348, 348, 364, 433, 464, 652, 652, 675, 687], "ζ = 1": [49, 49, 83, 116, 116, 162, 173, 177, 177, 242, 242, 243, 297, 307, 307, 348, 348, 364, 435, 466, 652, 652, 682, 683]}}, "density_of_states": {"bin_width_cm-1": 40, "percent_of_modes": [1, 8, 8, 11, 7, 10, 9, 7, 7, 8, 4, 4, 0, 0, 0, 0, 12, 5]}, "mean_frequency_cm-1": 309, "mean_frequency_by_element_cm-1": {"Na": 211, "Yb": 108, "Ge": 280, "O": 415}, "debye_temperature_of_the_mean_frequency_K": 592, "widest_gap_cm-1": 186, "branch_groups": [{"branches": 13, "range_cm-1": [0, 297], "kinetic_energy_percent": {"Na": 43, "Yb": 21, "O": 20, "Ge": 16}}, {"branches": 6, "range_cm-1": [306, 435], "kinetic_energy_percent": {"O": 85}}, {"branches": 1, "range_cm-1": [441, 466], "kinetic_energy_percent": {"O": 86, "Ge": 11}}, {"branches": 4, "range_cm-1": [652, 690], "kinetic_energy_percent": {"O": 85, "Ge": 14}}], "zero_point_energy_meV_per_atom": 57.4, "vibrational_free_energy_meV_per_atom": {"50 K": 57, "100 K": 55, "200 K": 43, "298 K": 23, "600 K": -77, "1000 K": -266}, "vibrational_entropy_J_per_K_mol_atoms": {"50 K": 2.2, "100 K": 6.8, "200 K": 16.0, "298 K": 23.4, "600 K": 38.9, "1000 K": 51.2}, "isochoric_heat_capacity_J_per_K_mol_atoms": {"50 K": 4.1, "100 K": 9.7, "200 K": 16.8, "298 K": 20.2, "600 K": 23.5, "1000 K": 24.4}, "isochoric_specific_heat_at_298_K_J_per_g_K": 0.454, "mean_on_site_force_constant_N_per_m": {"Na": 66, "Yb": 191, "Ge": 520, "O": 195}, "rms_displacement_along_one_axis_at_298_K_Å": {"Na": 0.111, "Yb": 0.094, "Ge": 0.079, "O": 0.102}, "rms_displacement_along_one_axis_at_0_K_Å": {"Na": 0.063, "Yb": 0.036, "Ge": 0.037, "O": 0.06}, "rms_displacement_by_axis_at_298_K_Å": {"Na": {"c": 0.102, "perpendicular to c": 0.115}, "Yb": {"c": 0.103, "perpendicular to c": 0.089}, "Ge": {"c": 0.083, "perpendicular to c": 0.077}, "O": {"c": 0.102, "perpendicular to c": 0.101}}}, "ground_state": {"method": "r²SCAN", "program": "dft", "energy_above_hull_meV_per_atom": 146, "magnetic_order": "none"}, "notes_on_the_results": {"notes": ["The zone's boundary is listed only where a wave doubles the cell. The softest mode there has 78% of its kinetic energy on Yb and 13% on O, and moves the atoms mostly perpendicular to c.", "It's calculated as a metal, without LO–TO splitting, so if the real crystal has a gap, the top of each band of modes may be too low.", "The remaining notes are on the crystal's structure and ground state.", "Spin–orbit coupling takes the ground state's density of states at the Fermi level from 0.00 to 2.64 per eV per atom."]}, "run_times": {"this_property": ["r²SCAN single point (8 atoms, 10×10×10 k-mesh): 34 s on 4 vCPUs (Intel Xeon).", "r²SCAN single point, 34 runs: from 29 s (8 atoms, 10×10×10 k-mesh) to 2.5 min (16 atoms, 500 k-points) on 16 vCPUs (Intel Xeon), summing to 33 min.", "phonopy, phonon spectrum and thermal properties from given force constants (8 atoms): 1 s on 4 vCPUs (AMD EPYC).", "phonopy, phonon density of states from given force constants (8 atoms): 1 s on 4 vCPUs (AMD EPYC).", "phonopy, phonon dispersion from given force constants (8 atoms): 1 s on 4 vCPUs (AMD EPYC).", "Together these used 8.9 vCPU-hours."]}}